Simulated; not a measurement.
{"title": "A matched pair for the selective deposition of Si: Si₂H₆, with no inhibitor, on bare Si and on Si₃N₄", "precursor": "Si₂H₆ [disilane]", "series": ["Selective deposition: each precursor, with no inhibitor, on two surfaces. The first is bare Si(100), with buckled dimers (p(2×2)), and the second is amorphous Si₃N₄ with 4.3 NH₂ and 4.3 NH per nm²", "Selective deposition: Si₂H₆ [disilane], with no inhibitor, on two surfaces. The first is bare Si(100), with buckled dimers (p(2×2)), and the second is each member in turn"], "method": "Plane-wave PAW DFT, on periodic slabs. Learned potentials quenched any glass and proposed the poses and paths, and r²SCAN+rVV10 refined the lowest, so it gives the structures, bond lengths and charges. The other functionals' energies are single points on those structures, with hybrids only where the slab has a gap. A lower pose or path may exist, and only a few sorts of first reaction were searched.", "known_errors": "Such calculations failed our test of whether they predict a measured selectivity. A kinetic rule, which we fixed beforehand, turned their energies into a call of growth on one surface, on the other, or with no selectivity. It was right for 22 of 50 published cases (44%), where always saying “no selectivity” is right for 25. Of the 25 selective cases it got 6 and had 3 backwards, and it called 9 of the other 25 selective. Where all the functionals agreed it was right for 19 of 38. On 24 further cases it got 11, as does that same guess. This tests the slabs, the energies and that rule together, and says nothing of any one energy's accuracy. The simpler comparisons of rates that are given here weren't tested themselves, and neither they nor the methods' agreement should be read as a forecast of whether or where a film grows. Each surface is one small, ideal patch, which is taken to stay as it is. A rate is that of the most reactive site that was found, however scarce, so a face with few such sites can seem as reactive as one with many. Steps, grain boundaries, dirt, later reactions, the precursor's decomposition in the gas and the growth of nuclei are left out, so a ratio of first steps' rates isn't a film's selectivity. This method's transition states missed our check against measurements: r²SCAN+rVV10 put 18 of 19, mostly of small molecules on silicon and metals, lower against the gas than experiments do, and was off by 0.38 eV on average (76% of their mean size, or 3.7 decades in a rate at 250 °C), and rev-vdW-DF2 by 0.30 eV (59%). A second check judged r²SCAN+rVV10's mean errors by pass marks that we fixed beforehand. Its measurements are mostly of small molecules, and its desorptions mostly of weakly bound ones, near 200 K. The 55 free-energy barriers to desorption from metals were 22% off, mostly too high, which passes, but is no better than guessing one value for all (rev-vdW-DF2 was 30% off, mostly too low, and misses). Without Au and Ag r²SCAN+rVV10's error is 32%, which would miss. The 31 on bare oxides and graphite were 18% off, which passes (rev-vdW-DF2 was 29% off, and misses). The 20 prefactors of desorption were 1.5 decades off, mostly too high, which only just passes, but is no better than guessing one value for all. The 16 free-energy barriers to a first reaction on metals were 26% off, mostly too low, which misses (rev-vdW-DF2 was 26% off, mostly too low, and misses). The 14 free-energy barriers to a layer's decomposition on metals were 51% off, mostly too high, which misses, and is no better than guessing one value for all (rev-vdW-DF2 was 50% off, and misses). The worst was four times too high, in a perfect layer that left its fragments no free site, and 3 more layers gave no value. The 10 chances that a precursor reacts at a collision were 4.2 decades off, too high in 8, which misses, and is no better than guessing one value for all (rev-vdW-DF2 was 4.0 decades off, too high in 8, and misses). About half of those references are our estimates from the dose that saturates a face, whereas the calculation is for its best site. The 12 chances that H₂ or CH₄ reacts at a collision with a metal were 1.6 decades off, too high in 12, which passes (rev-vdW-DF2 was 1.0 decades off, too high in 10, and passes). The 43 full layers' densities were 27% off, which misses. On metals the outcome was right for 42 of 43 molecules that react on heating, and 18 of 27 that leave whole, which misses. Another 5 of its slowest cases hadn't ended. No rate was checked for a precursor of Mo, Ru or Hf, on a native oxide, or for any precursor on a layer. The Si₃N₄ slab isn't in its lowest form. The values here count from the slab as it was prepared, unless they say otherwise.", "definitions": "Energies are electronic ones, in eV, with no zero-point term. A binding energy, a top and a reaction energy count from the surface and the molecule apart, and are negative where they lie lower. A reaction's top is its highest saddle, or what stands in for one, and its products may lie higher still. Its barrier is that top above the whole molecule's bound state, as it's given. No barrier was searched between that state and the gas or a path's start, so the desorption barrier is taken as the binding's size. A reaction's values are those of the site where its path was followed, and its product may lie lower at another. A table of the fastest reaction's rates takes each method's own fastest at each temperature. A star marks what is bound to the surface, and ·H a molecule or ligand that has taken up a hydrogen.", "rates": {"about": "Rates are by transition-state theory, from each named method's energies on r²SCAN+rVV10's structures, with a value for each temperature. The spread is the range of the methods' logarithms. rev-vdW-DF2 and optB88-vdW are close kin, so their agreement shows little. Gases are ideal, with their translation, rigid rotation, symmetry number and spin. Calculated vibrations are r²SCAN+rVV10's harmonic ones, of the whole molecule and of the surface's light atoms that it engages. A small imaginary one counts as real, and any under 50 cm⁻¹ is raised to that. Estimated vibrations come from a rule of ours, which turns a gas's rigid motions into soft vibrations and is fitted to calculated ones, so their prefactors are only typical ones. On 919 calculated states, most of them outside that fit, it misses the free energy's thermal part by 12% on average (about 13-fold in a rate at 280 °C), and by far more with bulky ligands, so it's shifted to match a like calculated state where there is one. Every site is taken to cover 0.2 nm², to match the calculated one, to ignore its neighbours and to trap each molecule that strikes it while it's empty. Desorption follows from that by detailed balance. “At once” marks a constant over kT/h, about 10¹³ s⁻¹, where this theory fails and no spread is given. A reaction's rate is how fast an unreacted site is converted for good, if that were its only reaction. A product can fall back until its by-product leaves, or until a further step uses it up, which is assumed to take a second. Only the time that a site spends unreacted is counted, so a rate can exceed that step's. The rate includes the wait for a molecule, so it can't exceed the collisions, and methods that all reach that limit may still differ on the barrier. Tunnelling, other conformers and a weakly bound molecule's free gliding are left out, so the spread isn't the whole error. These are single steps on an ideal face, and not rates of growth.", "celsius": [400, 500, 600], "pressures_Pa": {"precursor": 10}}, "surfaces": {"bare Si": {"is": "bare Si(100), with buckled dimers (p(2×2))", "note": "The p(2×2) buckling stands in for the real face's closely related c(4×2).", "slab's_band_edges_from_the_vacuum_eV": {"r²SCAN+rVV10": {"highest_filled": -5.35, "lowest_empty": -4.9}, "HSE06-D3(BJ)": {"highest_filled": -5.51, "lowest_empty": -4.7}}}, "Si₃N₄": {"is": "amorphous Si₃N₄ with 4.3 NH₂ and 4.3 NH per nm²", "note": "This is one patch of 1.2 nm² of one glass, whose sites differ from each other and from other patches'. Its top has tetrahedra that share an edge, which may be unusually reactive.", "slab's_band_edges_from_the_vacuum_eV": {"r²SCAN+rVV10": {"highest_filled": -4.53, "lowest_empty": -0.76}, "HSE06-D3(BJ)": {"highest_filled": -5.15, "lowest_empty": -0.75}}}}, "precursor_on_the_clean_surfaces": {"bare Si": {"cell": "1.18 nm², 72 atoms before the gas, 2×2 k-points and 510 eV", "doubts": ["Scissions were searched for within a row of dimers. One across the trough between two rows is given only if a pose fell that way, and its top might be lower, as one molecule's was by 0.25 eV."], "whole_molecule": {"held_by": "one of its H, which bridges to the face's Si", "shortest_distances_Å": {"its H to the face's Si": 1.79}, "its_most_stretched_bond": "Si–H, by 5%", "binding_energy_eV": {"r²SCAN+rVV10": -0.63, "rev-vdW-DF2": -0.6, "optB88-vdW": -0.68, "HSE06-D3(BJ)": -0.84, "spread": "0.24 eV (38%)"}, "vibrations": "calculated", "desorption": {"log10_prefactor_per_second_at_500_C": 15.3, "log10_rate_constant_per_second": {"r²SCAN+rVV10": [11.7, 12.2, 12.5], "rev-vdW-DF2": [11.9, 12.4, 12.7], "optB88-vdW": [11.4, 11.9, 12.3], "HSE06-D3(BJ)": [10.2, 10.8, 11.3], "spread": [1.6, 1.4]}}}, "fastest_reaction_by_r²SCAN+rVV10_at_500_C": {"equation": "Si₂H₆ → SiH₂(SiH₃)* + H*", "doubts": ["Some of these results are doubtful; see the notes after them."], "sort": "scission of its Si–H bond", "lengths_at_its_top_Å": {"Si–H, parting": 1.62, "Si–Si, forming": 2.97, "H–Si, forming": 1.85}, "barrier_eV": {"r²SCAN+rVV10": 0.12, "rev-vdW-DF2": 0.18, "optB88-vdW": 0.24, "HSE06-D3(BJ)": 0.22, "spread": "0.12 eV (100%)"}, "top_eV": {"r²SCAN+rVV10": -0.51, "rev-vdW-DF2": -0.42, "optB88-vdW": -0.44, "HSE06-D3(BJ)": -0.62, "spread": "0.20 eV (39%)"}, "reaction_energy_eV": {"rev-vdW-DF2": -2.01, "optB88-vdW": -2.08, "HSE06-D3(BJ)": -2.32}, "vibrations": "calculated", "log10_prefactor_per_second_at_500_C": 11.4, "notes_on_the_results": {"doubts": ["By r²SCAN+rVV10 at 500 °C its product mostly falls back, so its rate rests on the assumed further step, and would be higher if that is quicker."]}}, "other_reactions": [{"equation": "Si₂H₆ → SiH₃* + SiH₃*", "doubts": ["Its top is the highest structure on the lowest way through all that DFT's search calculated, and may be no true saddle."], "r²SCAN+rVV10": {"top_eV": 0.05, "reaction_energy_eV": -2.58}}]}, "Si₃N₄": {"cell": "1.16 nm², 105 atoms before the gas, 1×1 k-points and 510 eV", "whole_molecule": {"held_by": "no bond or hydrogen bond, going by distances", "shortest_distances_Å": {"its Si to the face's N": 3.07}, "binding_energy_eV": {"r²SCAN+rVV10": -0.49, "rev-vdW-DF2": -0.46, "optB88-vdW": -0.6, "HSE06-D3(BJ)": -0.65, "ωB97M-V": -0.58, "spread": "0.19 eV (39%)"}, "vibrations": "calculated", "desorption": {"log10_rate_constant_per_second": {"r²SCAN+rVV10": [13.0, "at once", "at once"], "rev-vdW-DF2": ["at once", "at once", "at once"], "optB88-vdW": [12.2, 12.7, 13.0], "HSE06-D3(BJ)": [11.8, 12.3, 12.7], "ωB97M-V": [12.4, 12.8, 13.1]}}}, "fastest_reaction_by_r²SCAN+rVV10_at_500_C": {"equation": "N–H* + Si₂H₆ → N–SiH₃* + SiH₄", "doubts": ["Some of these results are doubtful; see the notes after them."], "sort": "exchange of its SiH₃ with the face's N–H", "lengths_at_its_top_Å": {"N–H, parting": 1.06, "Si–Si, parting": 3.07, "H–Si, forming": 2.32, "Si–N, forming": 1.84}, "barrier_eV": {"r²SCAN+rVV10": 1.41, "rev-vdW-DF2": 1.33, "optB88-vdW": 1.39, "HSE06-D3(BJ)": 1.33, "ωB97M-V": 1.46, "spread": "0.13 eV (9%)"}, "top_eV": {"r²SCAN+rVV10": 0.92, "rev-vdW-DF2": 0.87, "optB88-vdW": 0.8, "HSE06-D3(BJ)": 0.68, "ωB97M-V": 0.89, "spread": "0.24 eV (26%)"}, "reaction_energy_with_the_by_product_in_the_gas_eV": {"r²SCAN+rVV10": -0.71, "rev-vdW-DF2": -0.69, "optB88-vdW": -0.8, "HSE06-D3(BJ)": -0.74, "ωB97M-V": -0.85, "spread": "0.16 eV (23%)"}, "desorption_barrier_of_the_by_product_eV": {"r²SCAN+rVV10": 0.24, "rev-vdW-DF2": 0.22, "optB88-vdW": 0.3, "HSE06-D3(BJ)": 0.3, "ωB97M-V": 0.27, "spread": "0.08 eV (33%)"}, "vibrations": "calculated and estimated", "log10_prefactor_per_second_at_500_C": 12.7, "notes_on_the_results": {"doubts": ["Another proposed path, which might be lower, came to nothing in DFT.", "A path with a saddle 0.16 eV lower was passed over, for its poorer product or its other stages."]}}, "other_reactions": [{"equation": "N–H* + Si₂H₆ → N–SiH₂(SiH₃)* + H₂", "doubts": ["Some of these results are doubtful; see the notes after them."], "r²SCAN+rVV10": {"top_eV": 0.86, "reaction_energy_with_the_by_product_in_the_gas_eV": -0.62}, "notes_on_the_results": {"doubts": ["Another proposed path, which might be lower, came to nothing in DFT."]}}]}}, "comparison": {"about": "These are calculated steps on ideal slabs, and no forecast of whether or where a film grows, even where the methods agree. A rule that we built on such steps called 22 of 50 published cases of selective deposition rightly (44%), where always saying “no selectivity” gets 25. What follows comes from the same states as the rates above. The precursor's uptake is how often an empty site gains it for at least a second. Where the bound molecule stays that long, every collision is assumed to count, less any that a calculated saddle before that state turns back. Otherwise it's the collisions times the chance of its likeliest reaction that leaves its central atom there. It has a range where a product can fall back or carry that atom off, or where the whole molecule, if it ignored its neighbours, would fill most sites but leaves within a second, as the further step that uses that state up takes a second or no time. Where r²SCAN+rVV10 has a by-product leave within that second, its calculated exit is the further step, and gives no range.", "log10_of_the_precursor's_uptake_on_bare Si_over_that_on_Si₃N₄": {"r²SCAN+rVV10": [9.3, "6.8 to 8.1", "5.2 to 7.1"], "rev-vdW-DF2": [7.7, "5.2 to 7.3", "4.7 to 6.3"], "optB88-vdW": [7.6, "5.1 to 6.9", "4.3 to 6.0"], "HSE06-D3(BJ)": [8.2, "5.8 to 7.2", "4.4 to 6.3"], "spread": [1.1]}, "at_500_C": "By r²SCAN+rVV10, on bare Si the precursor is taken up by reacting (Si₂H₆ → SiH₂(SiH₃)* + H*), at about 10^2 s⁻¹, or at about 10^3 s⁻¹ if that product, which can fall back, is used up at once. On bare Si that reaction may have an easier way than the one that is given, so the rate may be too low. On Si₃N₄ the precursor is taken up by reacting (N–H* + Si₂H₆ → N–SiH₃* + SiH₄), at about 10^-5 s⁻¹. On Si₃N₄ that reaction may have an easier way than the one that is given, so the rate may be too low. Its calculated uptake is at least tenfold faster on bare Si by all 4 methods."}, "run_times": {"about": "Measured hours of all the calculations that this pair draws on, most of which other records share. A card is a GPU.", "programs": ["dft", "dft", "PET-MAD-S 1.6.0", "simple-dftd3 1.7"], "r²SCAN+rVV10": {"core_hours": 212.76}, "rev-vdW-DF2": {"core_hours": 4.3}, "optB88-vdW": {"core_hours": 4.99}, "HSE06-D3(BJ)": {"core_hours": 17.54}, "ωB97M-V": {"core_hours": 16.42, "card_hours": 0.01}, "searches, and other runs": {"core_hours": 141.27, "card_hours": 0.16}}}